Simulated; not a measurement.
{"formula": "AgAuAl2Te4", "space_group": "I-4", "property": "piezoelectric response", "method": {"name": "r²SCAN+rVV10, from the Berry phases and stresses of strained cells, the Born charges and the vibrations at Γ, at 0 K, with the response to a field in r²SCAN", "program": "dft", "known_error": "In our tests of r²SCAN on three crystals like wurtzite, d₃₃ was 2 to 20% from the measured one, and a soft crystal's coefficients, or those whose electrons' and atoms' parts largely cancel, can be much further off."}, "notes": ["The coefficients are the independent ones of one domain, in Voigt's notation, with x along a and y in the plane of a and b. e is for a held strain, and d for a free crystal. Both change sign in the inverted crystal.", "The values leave out spin–orbit coupling.", "The remaining notes are on the crystal's structure and ground state.", "r²SCAN+rVV10 puts Cu's and Ag's filled d levels too high, so such a compound's gap is typically 0.6 to 1.1 eV too narrow, and can close.", "With spin–orbit coupling a gap in r²SCAN+rVV10 is usually too narrow, so it needn't be nearer the real one than the gap without."], "caution": "Some of these results are doubtful; see the notes after them.", "structure": {"cell": {"a": 6.285, "c": 12.105}, "sites": [["Ag", "2a", 0, 0, 0], ["Au", "2c", 0, 0.5, 0.25], ["Al", "2b", 0, 0, 0.5], ["Al", "2d", 0, 0.5, 0.75], ["Te", "8g", 0.2333, 0.2481, 0.6259]], "relaxed_in": "r²SCAN+rVV10", "starting_structure": "a calculated one from the Open Quantum Materials Database"}, "values": {"largest_longitudinal_e_C_per_m2": 0.14, "largest_longitudinal_d_pC_per_N": 2.8, "largest_shear_d_pC_per_N": 7.5, "size_of_hydrostatic_d_pC_per_N": 0.0, "largest_longitudinal_g_mV_m_per_N": 27.1, "largest_thickness_coupling_k2_percent": 0.2, "largest_shear_thickness_coupling_k2_percent": 1.3, "largest_clamped_film_e31f_C_per_m2": 0.19, "largest_harvesting_figure_GPa": 0.37, "e_C_per_m2": {"e14": 0.18, "e15": -0.02, "e31": 0.02, "e36": -0.02}, "d_pC_per_N": {"d14": 7.5, "d15": -0.6, "d31": 0.8, "d36": -0.6}, "elastic_constants_GPa": {"C11": 71.2, "C12": 45.9, "C13": 47.2, "C33": 67.9, "C44": 24.4, "C66": 26.2, "C16": -0.4}}, "ground_state": {"method": "r²SCAN+rVV10", "program": "dft", "energy_above_hull_meV_per_atom": 26, "magnetic_order": "none"}, "notes_on_the_results": {"notes": ["The longitudinal e is largest in size along (x, y, z) = (0.58, 0.58, 0.58), at +0.14 C/m². Of that, −0.68 comes from the electrons with the atoms held, and +0.82 from the atoms' shifts.", "A plate's most nearly longitudinal thickness vibration has a coupling k² of up to 0.2%, with the plate's normal along (x, y, z) = (0.58, 0.58, 0.57). Along it, the static permittivity with the cell held is 11.5, and the stiffness against stretching is 88 GPa. A shear thickness vibration's k² is up to 1.3%, with the normal along (x, y, z) = (0.68, 0.73, 0.00). Its motion is along (x, y, z) = (0.00, 0.00, 1.00), with an e of 0.18 C/m² in size and a stiffness at zero field of 24.4 GPa. The static permittivity along that normal is 11.8.", "In a film that its substrate holds in the plane, the transverse coefficient e₃₁,f, which is the charge on its faces for a stretch in the plane, is up to 0.19 C/m² in size, with the film's normal along (x, y, z) = (0.53, 0.53, 0.67). With that normal, e₃₁,f is −0.19 C/m² for a stretch along (x, y, z) = (−0.37, −0.56, 0.74), against −0.06 for one across that. Of the −0.19, +0.54 comes from the electrons with the atoms held, and −0.73 from the atoms' shifts. The harvesting figure e₃₁,f²/ε is up to 0.37 GPa, with the normal along (x, y, z) = (0.54, 0.51, 0.67), where the film's relative permittivity is 11.4.", "In size, the largest longitudinal d is 2.8 pC/N, along (x, y, z) = (0.58, 0.58, 0.58). The largest voltage coefficient g of a plate with electrodes on its faces, which is d over the free crystal's permittivity, both along its normal, is 27.1 mV m/N, along (x, y, z) = (0.57, 0.57, 0.59). The largest shear coefficient of any cut is 7.5 pC/N in size, with the field along (x, y, z) = (0.68, 0.73, 0.00), and the shear in a plane that contains the field. The crystal isn't polar, so an equal pressure on all sides gives no polarisation.", "The electrons' and the atoms' parts largely cancel, so e and the figures that follow from it are rough."]}, "run_times": {"this_property": ["r²SCAN+rVV10 finite-difference Γ-point phonons with their ground state (8 atoms, 5×5×5 k-mesh): 99 s on 16 vCPUs (Intel Xeon).", "r²SCAN DFPT permittivity and Born charges with their ground state (8 atoms, 5×5×5 k-mesh, 9×9×9 k-mesh for the density and further k-points of its own for the field's response): 2.0 min on 16 vCPUs (AMD EPYC).", "r²SCAN+rVV10 single point with Berry-phase polarisation (8 atoms, 6×6×6 k-mesh): 21 s on 4 vCPUs (Intel Xeon).", "r²SCAN+rVV10 single point with Berry-phase polarisation, 4 runs (8 atoms, 6×6×6 k-mesh): 10 to 17 s each on 16 vCPUs (Intel Xeon), summing to 55 s.", "Together these used 75 vCPU-minutes."]}}